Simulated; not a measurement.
{"formula": "HfAl2", "space_group": "P6_3/mmc", "property": "Seebeck coefficient against doping and temperature", "of": {"carriers": "electrons"}, "method": {"name": "Boltzmann equation at a constant relaxation time, on HSE06's bands with spin–orbit coupling, as our own script fitted them to its levels and r²SCAN's", "program": "The DFT code and BoltzTraP2 26.3.1", "known_error": "In our tests on five undoped semimetals at 300 K, it had the wrong sign in two, and missed the measured coefficients by 8 to 79 μV/K, while it gave another, Fe₂VAl, a false gap of about 1 eV. In later tests with the DFT code on ScAs and WSi₂, whose bands overlap by over 1 eV, it had the right signs, and missed their small coefficients by up to 7 μV/K. Our only test on a doped crystal whose bands overlap by over 0.1 eV in r²SCAN was Cu₃SbSe₄, which is really a semiconductor, and there it missed measured coefficients by up to 370 μV/K. Our checks add no k-points between the lines that a note describes, so a value can occasionally be off by several times what they show, above all where many bands cross near an edge, as in a supercell."}, "notes": ["Each mass is that of one parabolic band with as many electrons and the same conductivity or Seebeck coefficient. Those are of the electrons alone, and count the undoped crystal's own among them.", "The values without an axis are for grains of all orientations side by side.", "While one sign of carrier conducts, the coefficient depends on how the relaxation time changes with energy, and not on its length. The second set of values has scattering in proportion to the density of states, which in doped crystals missed measurements by more, nearly always falling short, and sometimes had the wrong sign. Among undoped semimetals it had the measured sign in CoSi, NbP, NbAs, TaAs and ScAs, but on r²SCAN's bands not in Fe₂VAl.", "Doping only moves the Fermi level in the static crystal's bands, which is crude at 10²¹ per cm³. Phonon drag and polarons are left out, and whether the crystal can be so doped or so heated isn't calculated."], "caution": "Some of these results are doubtful; see the notes after them.", "structure": {"cell": {"a": 5.232, "c": 8.645}, "sites": [["Hf", "4f", "1/3", "2/3", 0.0643], ["Al", "2a", 0, 0, 0], ["Al", "6h", 0.8292, 0.6584, 0.25]], "relaxed_in": "r²SCAN", "starting_structure": "a calculated one from the Materials Project"}, "values": {"net_doping_per_cm3": [1e+18, 1e+19, 1e+20, 1e+21], "seebeck_coefficient_microvolt_per_K": {"300 K": [-10, -11, -15, -24], "600 K": [-2, -3, -7, -35], "900 K": [-2, -3, -6, -34]}, "seebeck_coefficient_with_scattering_by_density_of_states_microvolt_per_K": {"300 K": [-7, -8, -16, -38], "600 K": [-27, -27, -31, -43], "900 K": [-32, -32, -34, -39]}, "seebeck_coefficient_by_axis_microvolt_per_K": {"a": {"300 K": [-18, -18, -24, -27], "600 K": [-3, -4, -9, -37], "900 K": [-1, -1, -5, -35]}, "c": {"300 K": [null, null, null, -19], "600 K": [-1, -1, -4, -30], "900 K": [-6, -6, -9, -33]}}, "conductivity_over_relaxation_time_1e18_per_ohm_m_s": {"300 K": [80, 80, 81, 110], "600 K": [97, 97, 97, 110], "900 K": [110, 110, 110, 130]}, "conductivity_over_relaxation_time_by_axis_1e18_per_ohm_m_s": {"a": {"300 K": [69, 70, 72, 100], "600 K": [89, 89, 89, 110], "900 K": [110, 110, 110, 120]}, "c": {"300 K": [100, 100, 100, 120], "600 K": [110, 110, 110, 130], "900 K": [130, 130, 130, 140]}}, "undoped_seebeck_coefficient_microvolt_per_K": {"300 K": -10, "600 K": -2, "900 K": -2}, "undoped_seebeck_coefficient_with_scattering_by_density_of_states_microvolt_per_K": {"300 K": -7, "600 K": -27, "900 K": -32}, "undoped_seebeck_coefficient_by_axis_microvolt_per_K": {"a": {"300 K": -18, "600 K": -3, "900 K": -1}, "c": {"300 K": null, "600 K": -1, "900 K": -6}}, "undoped_conductivity_over_relaxation_time_1e18_per_ohm_m_s": {"300 K": 80, "600 K": 97, "900 K": 110}, "undoped_conductivity_over_relaxation_time_by_axis_1e18_per_ohm_m_s": {"a": {"300 K": 69, "600 K": 89, "900 K": 110}, "c": {"300 K": 100, "600 K": 110, "900 K": 130}}, "undoped_carriers_of_each_sign_per_cm3": {"300 K": 4.2e+20, "600 K": 5.7e+20, "900 K": 7.6e+20}, "fermi_level_above_the_conduction_band_bottom_eV": {"300 K": [0.23, 0.23, 0.24, 0.32], "600 K": [0.23, 0.23, 0.24, 0.32], "900 K": [0.24, 0.24, 0.25, 0.33]}, "conductivity_mass_in_electron_masses": {"300 K": [0.39, 0.39, 0.4, 0.4], "600 K": [0.4, 0.4, 0.4, 0.41], "900 K": [0.41, 0.41, 0.41, 0.43]}, "seebeck_mass_in_electron_masses": {"300 K": [2.6, 2.6, 2.6, 1.9], "600 K": [2.1, 2.1, 2.0, 1.8], "900 K": [1.8, 1.8, 1.8, 1.6]}, "highest_power_factor_over_relaxation_time_1e10_W_per_m_K2_s": {"300 K": 6.7, "600 K": 14, "900 K": 15}, "doping_at_that_power_factor_per_cm3": {"300 K": 8e+20, "600 K": 1e+21, "900 K": 1e+21}, "seebeck_coefficient_at_that_power_factor_microvolt_per_K": {"300 K": -26, "600 K": -35, "900 K": -34}, "overlap_of_these_bands_eV": 0.5}, "ground_state": {"method": "r²SCAN", "program": "dft", "energy_above_hull_meV_per_atom": 0, "magnetic_order": "none"}, "notes_on_the_results": {"notes": ["The bands are r²SCAN's, corrected by a fit to HSE06's own levels at 38 k-points. Near the edges the fit misses a point that is left out of it by about 7 meV, on average.", "The bands have an overlap of 0.50 eV, against an overlap of 0.47 eV in r²SCAN with spin–orbit coupling. A narrow gap or an overlap can change much with the method, and these results with it. HSE06 was made self-consistent on a thin k-mesh, which can widen a narrow gap by about 0.05 eV.", "Within 0.3 eV of their bottom, the conduction bands have minima at Γ (one valley) and at a point near k = (0.46, 0.06, 0) (6 valleys, 0.16 eV higher). Here k is in the reciprocal axes of the conventional cell. Valleys with a barrier of under 15 meV between them count as one. Where two bands cross, the interpolation can make the crossing look like a valley.", "The sums count the calculated bands' states within 1.2 eV of the band edges, with BoltzTraP2's limit on the Fermi function's argument (fd._FD_XMAX) set to 60. For the second set, our script finds the mean squared velocity at each energy in bins of 0.005 meV, on up to eight randomly shifted k-meshes.", "BoltzTraP2 interpolated the bands from 2,126 k-points that symmetry leaves distinct, and misses further points near the edges by about 4 meV. The crystal's lattice planes lie up to 8.6 Å apart, so each k-point near a band edge was put on a line of 20 across the zone, at right angles to those planes. As a check, the sums were repeated with lines of half as many, and with a Fourier series that is smoother from one line to the next, and on a coarser mesh of the interpolated bands, each time with other random shifts. That changes the given tables of Seebeck coefficients and conductivities by 4% or less, with a coefficient's size taken as at least 86 μV/K and at most 500. Any that it changes by over 5%, or doesn't give, is null, as is an axis's coefficient wherever its conductivity is. So is any mass or power factor that rests on one, or itself changes by over 10%, or whose best doping isn't settled.", "If the real crystal has a gap, even HSE06 may leave it too narrow or closed, since the structure was relaxed without one, which can move the bonds that set it.", "The undoped crystal's own electrons and holes change the coefficient by 10 μV/K or more up to 10²¹ per cm³ at 300 K, up to 10²¹ at 600 K and up to 10²¹ at 900 K, and the second set's often at heavier doping and lower temperature too. Those values hang on the overlap, and on giving electrons and holes the same relaxation time.", "The undoped values hang on the overlap, and the coefficient above all on the assumption that electrons and holes have the same relaxation time.", "The highest power factor is sought among the dopings of 10¹⁷ to 10²¹ per cm³ that give the coefficient the carriers' own sign, and leave the Fermi level within 0.5 eV of the overlap. At 600 and 900 K it is still rising at one of those limits. At 300, 600 and 900 K its coefficient is under 100 μV/K in size, so the carriers' own conduction of heat would leave a poor thermoelectric.", "The remaining notes are on the crystal's structure and ground state.", "Learned potentials relaxed some other structures of this formula and put them higher, and DFT didn't calculate them, so one may still be lower."]}, "run_times": {"this_property": ["r²SCAN+SOC single point with band energies, 27 runs (12 atoms, 320 k-points): from 13 s (bands at 8 k-points) to 2.0 min (bands at 108 k-points) on 16 vCPUs, summing to 18 min.", "Gaussian-process model of a hybrid's correction to the bands, 3 runs: 2 to 3 s each on 4 vCPUs (Intel Xeon), summing to 7 s.", "HSE06+SOC single point with band energies, 3 runs (12 atoms, 32 k-points, light settings): from 7.1 min (bands at 9 k-points) to 7.3 min (bands at 12 k-points) on 16 vCPUs (AMD EPYC), summing to 22 min.", "BoltzTraP2, band interpolation and Boltzmann transport, 4 runs (12 atoms, 12 bands): from 76 s to 2.3 min (both of those: 2,126 irreducible k-points) on 4 vCPUs, summing to 7.8 min.", "BoltzTraP2, band interpolation and search for valleys (12 atoms, 12 bands, 629 irreducible k-points): 25 s on 4 vCPUs (AMD EPYC).", "Together these used 11 vCPU-hours."]}}